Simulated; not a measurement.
{"formula": "Sr", "space_group": "Fm-3m", "property": "relaxed structure and ground state", "method": {"name": "r²SCAN+rVV10", "program": "dft", "in_general": "The crystal is relaxed with density functional theory in a plane-wave PAW code, using r²SCAN+rVV10, with spin. That is r²SCAN, a meta-GGA functional, with the nonlocal rVV10 term for dispersion forces. DFT starts from a learned potential's guess (PET-MAD or PET-OMat) where that lies near the starting structure, and from the starting structure too where the guess goes far. A few collinear magnetic orders are tried wherever a moment survives, and the relaxation keeps the starting symmetry unless such an order lowers it. All this is at 0 K, for perfectly ordered crystals, without zero-point energy, spin–orbit coupling or a Hubbard U."}, "caution": "Some of these results are doubtful; see the notes after them.", "values": {"volume_Å3_per_atom": 56.18, "density_g_per_cm3": 2.59, "formation_energy_eV_per_atom": 0.0, "cohesive_energy_eV_per_atom": 1.94, "band_gap_eV": 0.0, "magnetic_order": "ferromagnetic", "net_spin_moment_μB_per_formula_unit": 0.19, "largest_atomic_spin_moment_μB": 0.06}, "structure": {"cell": {"a": 6.08}, "sites": [["Sr", "4a", 0, 0, 0]], "relaxed_in": "r²SCAN+rVV10", "starting_structure": "a measured one from the Crystallography Open Database", "before_relaxation": {"space_group": "Fm-3m", "cell": {"a": 6.085}, "sites": [["Sr", "4a", 0, 0, 0]]}}, "measured": ["Measured at an unlisted temperature: a = 6.085 Å (Wyckoff, Crystal Structures, volume 1, 1963; COD 9008484). The relaxed volume is 0.2% smaller."], "notes_on_the_results": {"notes": ["Relaxed Sr: space group Fm-3m, 1 atom in the primitive cell, 56.18 Å³ per atom, 2.59 g/cm³", "Neighbours: Sr has 12 Sr at 4.30 Å [cuboctahedron].", "Formation energy: 0.000 eV per atom, from fcc Sr (space group Fm-3m, ferromagnetic in r²SCAN+rVV10, unlike the real metal; the moments lower it by about 8 meV per atom).", "Magnetism: ferromagnetic, with a net moment of 0.19 μB per formula unit (μ₀M = 0.039 T). The moments within atomic spheres, whose radii are about 0.4 of each atom's shortest bond and so grow with it, are Sr 0.06 μB. DFT often gives a metal weak moments that the real one lacks, so these may not be real.", "This is the lowest state found from two collinear starts. On the structure relaxed from parallel spins, rougher runs with fewer k-points give the states these energies in meV per Sr: parallel, 0; no moments, +14.1. With each relaxed and with the full k-points, the best other state lies 7.9 meV per Sr higher.", "Band gap (r²SCAN+rVV10): none, so it is a metal. The density of states at the Fermi level, averaged over about 0.1 eV, is 0.69 per eV per atom. Its spin polarisation is 3%, in favour of the minority spin."]}, "run_times": {"this_calculation": ["r²SCAN+rVV10 single point, 3 runs (1 atom): from 3 s (1,024 k-points, light settings) to 13 s (1,024 k-points, spin-polarised, light settings) on 4 vCPUs, summing to 23 s.", "r²SCAN+rVV10 relaxation, 4 runs (1 atom, 4 steps): from 11 s (16×16×16 k-mesh) to 43 s (12×12×12 k-mesh, spin-polarised) on 4 vCPUs, summing to 1.9 min.", "r²SCAN+rVV10 single point with band energies (1 atom, 16×16×16 k-mesh, bands at 132 k-points, spin-polarised): 47 s on 4 vCPUs (Intel Xeon).", "Together these used 12 vCPU-minutes."]}}